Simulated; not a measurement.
{"formula": "MnP4", "space_group": "Cc", "property": "dielectric response", "method": {"name": "r²SCAN perturbation theory, at 0 K", "program": "dft", "known_error": "In our tests against measurements, in r²SCAN, electronic permittivities over 5, in transition metals' compounds, were typically 16% too high (12 crystals), and static ones from 20 to 40 were 16% off (20, mostly measured at room temperature)."}, "notes": ["In our tests on crystals that have gaps under 1.5 eV and no Pb or Bi, the electronic permittivity was up to 40% off.", "The indices and the reflectance, at normal incidence, hold well below the gap and above the vibrations, and the polarisability is by Clausius and Mossotti's relation. A single permittivity is a mean over directions, and the single index and the reflectance follow from the mean electronic permittivity. The principal indices are listed lowest first, and the birefringence is their spread.", "Tensors have x along a and y in the plane of a and b, and a Born tensor is that of the atom at its site's listed position, with a row for each direction of the field. An element's sites are numbered in the structure's order.", "The listed frequencies are harmonic, at Γ and transverse, with each degenerate set given once. Stability away from Γ wasn't calculated.", "The static permittivity is for a cell that keeps its shape, so it leaves out any part from a piezoelectric strain."], "caution": "Some of these results are doubtful; see the notes after them.", "structure": {"cell": {"a": 5.096, "b": 10.503, "c": 10.859, "beta": 93.82}, "sites": [["Mn", "4a", 0, 0.1, 0], ["Mn", "4a", 0.2184, 0.2278, 0.2217], ["P", "4a", 0.0186, 0.1156, 0.7875], ["P", "4a", 0.0303, 0.4183, 0.7624], ["P", "4a", 0.1873, 0.4498, 0.9573], ["P", "4a", 0.1951, 0.2467, 0.4405], ["P", "4a", 0.2885, 0.0555, 0.5215], ["P", "4a", 0.3033, 0.2533, 0.021], ["P", "4a", 0.4135, 0.1199, 0.7113], ["P", "4a", 0.425, 0.4276, 0.6966]], "relaxed_in": "r²SCAN", "starting_structure": "a calculated one from the Materials Project"}, "values": {"static_permittivity": 21.9, "electronic_permittivity": 16.9, "ionic_permittivity": 4.97, "refractive_index": 4.11, "principal_refractive_indices": [4.047, 4.079, 4.203], "birefringence": 0.156, "reflectance_below_the_gap": 0.37, "electronic_polarisability_Å3_per_formula_unit": 14.6, "static_permittivity_tensor": [[20.7, 0, 1.0], [0, 21.9, 0], [1.0, 0, 23.0]], "electronic_permittivity_tensor": [[16.5, 0, 0.3], [0, 16.6, 0], [0.3, 0, 17.6]], "born_charges_e": [{"site": "Mn1", "mean": -5.84, "tensor": [[-5.48, -0.2, -0.26], [-0.36, -6.18, -0.69], [-0.25, -0.68, -5.87]]}, {"site": "Mn2", "mean": -5.66, "tensor": [[-5.35, 0.26, -0.37], [0.39, -6.07, 0.51], [-0.08, 0.54, -5.55]]}, {"site": "P1", "mean": 1.83, "tensor": [[1.48, -0.02, 0.28], [-0.38, 1.51, 0.22], [-0.06, -0.19, 2.49]]}, {"site": "P2", "mean": 1.19, "tensor": [[1.14, 0.35, 0.34], [0.66, 1.34, 0.12], [0.34, 0.09, 1.09]]}, {"site": "P3", "mean": 1.05, "tensor": [[0.96, 0.67, 0.22], [1.04, 1.0, 0.2], [0.42, 0.66, 1.19]]}, {"site": "P4", "mean": 1.5, "tensor": [[1.51, 0.2, 0.18], [0.55, 1.6, 0.09], [0.11, -0.1, 1.38]]}, {"site": "P5", "mean": 1.06, "tensor": [[1.32, 0.55, 0], [0.9, 1.27, -0.2], [0, 0.19, 0.59]]}, {"site": "P6", "mean": 1.9, "tensor": [[1.74, 0.06, 0.08], [0.59, 2.15, 0.01], [-0.15, -0.34, 1.82]]}, {"site": "P7", "mean": 1.08, "tensor": [[1.12, 0.35, -0.32], [0.74, 1.51, -0.17], [0.05, 0.42, 0.63]]}, {"site": "P8", "mean": 1.88, "tensor": [[1.56, -0.32, -0.15], [-0.52, 1.87, 0.11], [-0.39, 0.11, 2.22]]}], "infrared_active_frequencies_cm-1": [129, 129, 141, 142, 173, 191, 228, 231, 239, 244, 252, 255, 270, 286, 290, 295, 299, 305, 314, 316, 318, 319, 326, 328, 331, 340, 343, 345, 351, 354, 358, 370, 370, 374, 401, 413, 415, 421, 423, 431, 433, 437, 442, 442, 444, 453, 456, 459, 462, 466, 476, 479, 491, 508, 517, 527, 536], "permittivity_that_each_adds": [0.0, 0.03, 0.0, 0.0, 0.01, 0.0, 0.0, 0.0, 0.1, 0.04, 0.08, 0.0, 0.11, 0.01, 0.03, 0.03, 0.0, 0.04, 0.01, 0.07, 0.11, 0.05, 0.39, 0.03, 0.24, 0.01, 0.13, 0.13, 0.03, 0.73, 0.82, 0.28, 0.48, 0.49, 0.01, 0.04, 0.02, 0.0, 0.0, 0.01, 0.0, 0.0, 0.05, 0.0, 0.03, 0.0, 0.01, 0.01, 0.09, 0.05, 0.03, 0.0, 0.01, 0.06, 0.01, 0.02, 0.01], "other_optical_frequencies_cm-1": [], "highest_polar_longitudinal_frequency_cm-1": 537}, "ground_state": {"method": "r²SCAN", "program": "dft", "energy_above_hull_meV_per_atom": 0, "magnetic_order": "none"}, "notes_on_the_results": {"notes": ["The k-mesh may be coarse for the vibrations. It wasn't refined further, since a small error in their forces would change the static permittivity by under 4%.", "The least direct gap is only 0.76 eV in r²SCAN, whose gaps are usually too narrow, so the electronic permittivity and the figures that grow with it may be too large. In our tests r²SCAN's ε∞ was 7% above measurement in GaAs, but 29% in Cu₂O, whose band edge has d states.", "Of the 4.97 that the ions add to the mean permittivity, 0.82 comes from the vibration at 358 cm⁻¹ (kinetic energy 60% Mn and 40% P), 0.73 from that at 354 cm⁻¹ (57% Mn and 43% P) and 0.49 from that at 374 cm⁻¹ (51% P and 49% Mn). The lowest vibration that adds 0.1 or more is at 239 cm⁻¹ (87% P and 13% Mn), and adds 0.10. The polar vibrations' mean frequency, weighted by what each adds and taken over inverse squares, is 347 cm⁻¹. That leaves out those under 239 cm⁻¹, which together add only 0.05.", "The lowest optical vibration's kinetic energy is 71% P and 29% Mn, and the highest one's 99% P.", "The remaining notes are on the crystal's structure and ground state.", "At its size, the gap in r²SCAN is typically 20 to 40% too narrow, by our tests, and can be under half the real one."]}, "run_times": {"this_property": ["r²SCAN DFPT Γ-point phonons, permittivity and Born charges with their ground state (20 atoms, 144 k-points, further k-points of its own for the field's response): 8 s on one H100 GPU."]}}